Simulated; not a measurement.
{"formula": "NaTl3Pa2Te6", "space_group": "C2/m", "property": "magnetic ordering temperature, exchange couplings and magnons", "method": {"name": "r²SCAN linear response, with a classical Monte Carlo", "program": "The DFT code and UppASD 6.0.2", "known_error": "Our tests had too few crystals with such spins to give its error."}, "notes": ["These values belong to the calculated collinear order, which may well not be the real one, and another order would have others.", "The spins are turned slightly, with all the electrons free to relax, and the energy is mapped on E = −Σ J e·e over pairs of unit vectors, so a positive J favours parallel spins.", "The response is on a k-mesh of 36 points, with 252 empty bands and a smearing of 0.05 eV.", "The Curie–Weiss temperature is much rougher than an ordering temperature, and can have the wrong sign where couplings compete.", "With the same couplings, quantum spins S would have mean-field and Curie–Weiss temperatures (S + 1)/S times as large as these classical ones.", "The remaining notes are on the crystal's structure and ground state.", "Few compounds of Pa have been made, so a missing competing phase is likelier than usual.", "A partly filled 5f shell has several states in r²SCAN, and a calculation can end in one that is up to 0.1 eV per atom above the lowest, with another gap and another ranking of the magnetic orders.", "With moments on an open 5f shell, the gap in r²SCAN+rVV10 was typically one to two thirds of HSE06's in our tests, both without spin–orbit coupling, which may narrow them.", "With spin–orbit coupling a gap in r²SCAN+rVV10 is usually too narrow, so it needn't be nearer the real one than the gap without.", "r²SCAN+rVV10 can choose the wrong magnetic order, or give one to a crystal that really has none."], "caution": "Some of these results are doubtful; see the notes after them.", "values": {"neel_temperature_K": null}, "structure": {"cell": {"a": 20.767, "b": 4.505, "c": 9.571, "beta": 108.67}, "sites": [["Na", "2a", 0, 0, 0], ["Tl", "2c", 0, 0, 0.5], ["Tl", "4i", 0.3447, 0, 0.1754], ["Pa", "4i", 0.3368, 0, 0.6805], ["Te", "4i", 0.17, 0, 0.1032], ["Te", "4i", 0.1749, 0, 0.5572], ["Te", "4i", 0.4856, 0, 0.7544]], "relaxed_in": "r²SCAN+rVV10", "starting_structure": "a calculated one from the Alexandria database"}, "ground_state": {"method": "r²SCAN+rVV10", "program": "dft", "energy_above_hull_meV_per_atom": 38, "magnetic_order": "antiferromagnetic"}, "notes_on_the_results": {"notes": ["Because of the f moments of Pa, none of the figures below is given as a value.", "In this calculation it is an insulator. Its spins are Pa 1.02 μB, with what they induce around them. Spin–orbit coupling is left out, and the functional describes the f moments of Pa badly, so what follows may be far from the truth.", "The chief couplings in meV, each with the first atom's number of such neighbours and how their spins lie: Pa–Pa −0.92 (2 at 4.50 Å, opposed), −1.15 (2 at 4.69 Å, half opposed), +0.11 (1 at 7.54 Å, parallel), +0.10 (2 at 7.91 Å, half opposed), −0.08 (2 at 8.78 Å, opposed), −0.07 (2 at 9.01 Å, parallel), −0.05 (4 at 10.63 Å, half opposed).", "All of one atom's couplings add up to: Pa +2.12 meV. In such a sum each counts as positive where it favours this order. The model fades them out between 7 and 14 Å, and each sum is of the faded ones, though the chief couplings are given whole. Pairs that the crystal's symmetry relates have different couplings in this order, which no Heisenberg model on a rigid lattice would give. The couplings are therefore averaged, and then add up to: Pa +2.01 meV. In the model, parallel spins lie 3.1 meV per spin above this order, with the structure held.", "Cooled in UppASD, the model ends in a spiral or canted state, 0.30 meV per spin below this order. That gain is 23.1% of the cooled state's energy. In that state the Pa–Pa pairs at 4.69 Å that are parallel in this order have a mean cosine of −0.40, and the Pa–Pa pairs at 4.69 Å that are opposed in this order have a mean cosine of −0.36. That is for the averaged couplings. With those that were calculated, a small turn lowers this order's energy markedly, so a canted state or another order may lie lower.", "In a classical Monte Carlo (UppASD) the cooled state orders at 3.3 K, against 9.8 K in mean field. That state isn't the collinear order that was calculated. Couplings from small turns may not hold so far from the calculated order, so they suggest only that turning some spins would lower it. In one direction its order has next to no stiffness, since its layers or chains are hardly coupled or since couplings cancel, and a lone layer or chain of such spins never quite orders. So the Monte Carlo's figure is only an estimate: the temperature at which the order spreads across the finite sample that was simulated, or across one of its layers. Whether and where the real crystal orders would depend on its anisotropy and on quantum fluctuations, which are left out. The Curie–Weiss temperature is −16 K for these classical spins.", "In our tests this response put near neighbours' couplings up to about 4 meV too far in favour of the order that it started from. With couplings as weak as these, that can decide whether the order is stable, and raise its temperature and its magnons' energies and speeds.", "The remaining notes are on the crystal's structure and ground state.", "The ground state's moments on protactinium are the spins alone, without the orbital moments that spin–orbit coupling brings. The real moments on protactinium, and their order, may be quite different, or they may vanish.", "The ground state's band edges weren't searched for again with spin–orbit coupling, so its gap with that may be too wide."]}, "run_times": {"this_property": ["r²SCAN single point (24 atoms, 18 k-points, spin-polarised, light settings): 36 s on 16 vCPUs (Intel Xeon).", "r²SCAN single point with exchange couplings (24 atoms, 36 k-points, spin-polarised): 21 min on 32 vCPUs (Intel Xeon).", "UppASD, classical Heisenberg Monte Carlo temperature scan with the model's ground state (4 spins and 114 couplings per cell, supercells of some thousands of spins): 41 s on 16 vCPUs (AMD EPYC).", "Together these used 12 vCPU-hours."]}}